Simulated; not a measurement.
{"formula": "BiSbO4", "space_group": "C2/c", "property": "relaxed structure and ground state", "method": {"name": "B3LYP", "program": "dft", "in_general": "The crystal is relaxed with density functional theory in a plane-wave PAW code, using B3LYP, a hybrid functional that was fitted to molecules, with a fifth of exact exchange, with spin. DFT starts from a learned potential's guess (PET-MAD or PET-OMat) where that lies near the starting structure, and from the starting structure too where the guess goes far. A few collinear magnetic orders are tried wherever a moment survives, and the relaxation keeps the starting symmetry unless such an order lowers it. All this is at 0 K, for perfectly ordered crystals, without zero-point energy, spin–orbit coupling, a Hubbard U or long-range dispersion forces. Here r²SCAN relaxes each crystal first and searches its magnetic orders. B3LYP then relaxes it again on a coarser k-mesh, and its energy is corrected to the usual mesh by the change that r²SCAN shows between the two. In HSE06, where we tested it, that leaves an error of about 2 meV per atom in an insulator, and up to 20 in a metal. Where both functionals give a crystal no moments and a gap of over 0.15 eV, and r²SCAN shows that the coarser mesh displaces its structure, that is corrected in the same way.", "caveats": ["Spin–orbit coupling, which is left out, may narrow this gap. In our tests on 266 insulators with bismuth, pooled over methods from PBE and r²SCAN to hybrids and G₀W₀, it took 0.45 eV off the gap in the median, and up to 1.7."]}, "structure": {"cell": {"a": 12.184, "b": 4.948, "c": 5.653, "beta": 102.26}, "sites": [["Bi", "4e", 0, 0.2277, 0.25], ["Sb", "4c", 0.25, 0.25, 0], ["O", "8f", 0.0972, 0.0911, 0.9576], ["O", "8f", 0.1901, 0.4988, 0.7206]], "relaxed_in": "B3LYP", "starting_structure": "a measured one from the Crystallography Open Database", "before_relaxation": {"space_group": "C2/c", "cell": {"a": 12.029, "b": 4.878, "c": 5.452, "beta": 105.29}, "sites": [["Bi", "4e", 0, 0.2375, 0.25], ["Sb", "4c", 0.25, 0.25, 0], ["O", "8f", 0.095, 0.091, 0.966], ["O", "8f", 0.188, 0.458, 0.678]]}}, "values": {"volume_Å3_per_atom": 13.88, "density_g_per_cm3": 7.87, "band_gap_eV": 4.23, "least_direct_gap_eV": 4.24, "magnetic_order": "none"}, "measured": ["Measured at 293 K: a = 12.029 Å, b = 4.878 Å, c = 5.452 Å and β = 105.29° (Acta Chemica Scandinavica, 1995; COD 1558107). The relaxed volume is 7.9% larger. In the measured cell, the relaxed fractional coordinates put every atom within 0.31 Å of its measured place."], "notes_on_the_results": {"notes": ["Relaxed BiSbO₄: space group C2/c, 12 atoms in the primitive cell, 13.88 Å³ per atom, 7.87 g/cm³", "Neighbours: Bi has 6 O (2 at 2.16, 2 at 2.33 and 2 at 2.72 Å). Sb has 6 O (2 at 1.99, 2 at 2.00 and 2 at 2.01 Å) [SbO₆ octahedron, angles 82 to 98°]. O1 has 1 Sb at 1.99 Å and 2 Bi at 2.16 and 2.33 Å. O2 has 2 Sb at 2.00 and 2.01 Å (138° apart) and 1 Bi at 2.72 Å. The shortest Bi–Bi distance is 3.61 Å, Bi–Sb 3.62 Å and Sb–Sb 3.76 Å.", "Elemental Sb couldn't be calculated in B3LYP, so there is no formation energy.", "Magnetism: no moments.", "r²SCAN had relaxed the crystal to 13.14 Å³ per atom.", "Band gap (B3LYP): 4.23 eV, indirect, from Γ to a point near k = (0.67, 0, 0). The least direct gap is 4.24 eV, at a point near k = (0.67, 0, 0). Spin–orbit coupling, which is left out, may narrow this gap. In our tests on 266 insulators with bismuth, pooled over methods from PBE and r²SCAN to hybrids and G₀W₀, it took 0.45 eV off the gap in the median, and up to 1.7. On this structure r²SCAN's gap is 2.93 eV, and its least direct gap is 2.94 eV. Here k is in the reciprocal axes of the conventional cell."]}, "run_times": {"this_calculation": ["r²SCAN single point, 4 runs (12 atoms): from 7 s (30 k-points) to 23 s (240 k-points) on 4 vCPUs (Intel Xeon), summing to 66 s.", "r²SCAN relaxation (12 atoms, 60 k-points, 6 steps): 23 s on 4 vCPUs (Intel Xeon).", "B3LYP relaxation (12 atoms, 30 k-points, 8 steps): 38 s on 16 vCPUs (Intel Xeon).", "r²SCAN single point with band energies (12 atoms, 60 k-points, bands at 130 k-points): 9 s on 16 vCPUs (Intel Xeon).", "r²SCAN single point with band energies (12 atoms, 60 k-points, bands at 17 k-points): 8 s on 4 vCPUs (Intel Xeon).", "B3LYP single point (12 atoms, 60 k-points): 26 s on 16 vCPUs (Intel Xeon).", "Together these used 26 vCPU-minutes."]}}